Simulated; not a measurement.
{"formula": "EuRe2O8", "space_group": "P-3m1", "property": "Bader charges", "method": {"name": "r²SCAN+rVV10, with Bader's analysis of the density", "program": "our DFT code", "known_error": "In our tests on over 100 crystals, our DFT code's and VASP's mean charges of an element differed by 0.01 e in the median, and by about 0.3 e at most, in perchlorates, where our DFT code's match a calculation with all the electrons."}, "notes": ["Sites are numbered by element in the order of the structure's list, and are given only where an element's atoms differ by 0.05 e or more.", "A Bader charge is not an oxidation state: in a salt it's usually smaller, and in an alloy it also counts how the atoms share the space.", "Our own script averages the atoms' charges, and gives any maximum of the density on a bond between two like atoms of a non-metal or metalloid to those atoms.", "The values leave out spin–orbit coupling.", "The remaining notes are on the crystal's structure and ground state.", "r²SCAN can make the volume of a compound of divalent Eu 5% too small.", "r²SCAN puts europium's filled 4f states too high, so the real gap may be much wider than r²SCAN's.", "r²SCAN+rVV10 can choose the wrong magnetic order, or give one to a crystal that really has none."], "caution": "The crystal's structure or ground state is in some doubt; see the notes after the results.", "structure": {"cell": {"a": 6.465, "c": 4.835}, "sites": [["Eu", "1a", 0, 0, 0], ["Re", "2d", "1/3", "2/3", 0.3632], ["O", "2d", "1/3", "2/3", 0.7175], ["O", "6i", 0.1852, 0.8148, 0.2552]], "relaxed_in": "r²SCAN+rVV10", "starting_structure": "a calculated one from the Alexandria database"}, "values": {"mean_charges_e": {"Eu": 1.88, "Re": 2.92, "O": -0.97}, "charges_of_unlike_sites_e": {"O1": -0.88, "O2": -0.99}, "mean_basin_volumes_Å3": {"Eu": 18.4, "Re": 11.4, "O": 16.7}}, "ground_state": {"method": "r²SCAN+rVV10", "program": "our DFT code", "energy_above_hull_meV_per_atom": 2, "magnetic_order": "ferromagnetic", "kind_of_order_is_decided_in_this_method": false}, "notes_on_the_results": {"notes": ["The remaining notes are on the crystal's structure and ground state.", "The crystal's relaxation moved far from the starting structure.", "The magnetic order is undecided, since the lowest states are too close to rank with confidence."]}, "run_times": {"this_property": ["Our DFT code, r²SCAN+rVV10 single point with Bader charges (11 atoms, 576 k-points, spin-polarised): 54 s on 16 vCPUs (Intel Xeon)."]}}